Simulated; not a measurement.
{"formula": "KLi3U4S12", "space_group": "Im-3", "property": "band gap", "method": {"name": "HSE06, without phonons or spin–orbit coupling", "program": "dft", "known_error": "We have no test on such magnets, and in our tests on four magnetic dioxides of actinides HSE06 missed the measured gap by 0.3 eV on average."}, "notes": ["Whether the gap is direct is judged in the zone of the magnetic cell, which is twice as large as the crystal's primitive cell and folds its bands.", "Spin–orbit coupling, which is left out, splits a partly filled f shell, and may change this gap markedly.", "The remaining notes are on the crystal's structure and ground state.", "A partly filled 5f shell has several states in r²SCAN, and a calculation can end in one that is up to 0.1 eV per atom above the lowest, with another gap and another ranking of the magnetic orders.", "The ground state's moments on uranium are the spins alone, without the orbital moments that spin–orbit coupling brings. The real moments on uranium, and their order, may be quite different, or they may vanish.", "r²SCAN puts the filled 5f levels of uranium too high and the empty ones too low, so the real gap may be much wider than r²SCAN's.", "r²SCAN can choose the wrong magnetic order, or give one to a crystal that really has none."], "caution": "The crystal's structure or ground state is in some doubt; see the notes after the results.", "structure": {"cell": {"a": 9.841}, "sites": [["K", "2a", 0, 0, 0], ["Li", "6b", 0, 0.5, 0.5], ["U", "8c", 0.25, 0.25, 0.25], ["S", "24g", 0, 0.1808, 0.3069]], "relaxed_in": "r²SCAN", "starting_structure": "a calculated one from the Alexandria database"}, "values": {"band_gap_eV": 2.22, "gap_type": "indirect, but nearly direct", "least_direct_gap_eV": 2.24, "band_gap_with_spin_orbit_eV": null}, "ground_state": {"method": "r²SCAN", "program": "dft", "energy_above_hull_meV_per_atom": 77, "band_gap_eV": 1.24, "band_gap_with_spin_orbit_eV": 0.88, "magnetic_order": "antiferromagnetic"}, "notes_on_the_results": {"notes": ["HSE06 with spin–orbit coupling isn't set up here for magnets. The change that the coupling makes in r²SCAN would leave a gap of 1.87 eV, but what it does to this partly filled shell there needn't hold in HSE06.", "The remaining notes are on the crystal's structure and ground state.", "The ground state's band edges weren't searched for again with spin–orbit coupling, so its gap with that may be too wide."]}, "run_times": {"this_property": ["HSE06 single point, 2 runs (40 atoms, 2×2×2 k-mesh, spin-polarised): 3.5 to 3.9 min each on 32 vCPUs (AMD EPYC).", "PBEsol+U single point, 2 runs (40 atoms, 4 k-points, spin-polarised): 16 to 24 s each on 4 vCPUs (AMD EPYC).", "PBEsol+U search for the lowest filling of the orbitals (40 atoms, 4 k-points, spin-polarised, light settings): 25 s on 4 vCPUs (AMD EPYC).", "Together these used 4.0 vCPU-hours."]}}